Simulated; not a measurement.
{"formula": "Ge3N4", "space_group": "Fd-3m", "property": "point defect", "of": {"defect": "Al on Ge's site", "site": ["Ge", "16d", 0.5, 0.5, 0.5]}, "method": {"name": "DD-RSH-CAM supercell at one k-point, with the atoms held where r²SCAN left them after a search in PBEsol, and corrected for its size", "program": "VASP 6.6.1, with our DFT code for the band gap and the permittivities, and pydefect 0.10.1 for the correction", "known_error": "Four deep acceptors' levels were 0.4 to 1.2 eV deeper than measured."}, "notes": ["Charges from +1 to −1 were calculated, in a supercell of 84 atoms whose images lie 10.1 Å apart. There, at one mean-value k-point, away from Γ, VASP relaxed seven defect structures with PBEsol, and then, with r²SCAN, the best at each charge that the defect held. A relaxation stops, often at its first step in the second functional, once it is predicted to gain under 4 meV more in the first or 8 meV in the second, and that gain is counted. One that runs out of steps may have up to 50 meV left. The size correction (after Kumagai and Oba) uses a static permittivity of 14.8. Of two sites it is on the one that is lowest at a charge of −1, by 0.34 eV in PBEsol. Its other charges were started only there, and on another site its levels may differ.", "Only the nearest neighbours are listed, so longer bonds may be left out.", "The remaining notes are on the crystal's structure and ground state.", "The gap in r²SCAN is typically 20 to 30% too narrow, by our tests."], "caution": "The crystal's structure or ground state is in some doubt; see the notes after the results.", "structure": {"origin_choice": 2, "cell": {"a": 8.215}, "sites": [["Ge", "8a", 0.125, 0.125, 0.125], ["Ge", "16d", 0.5, 0.5, 0.5], ["N", "32e", 0.2581, 0.2581, 0.2581]], "relaxed_in": "r²SCAN", "starting_structure": "a calculated one from the Materials Project"}, "values": {"host_band_gap_eV": 3.83, "stable_charges": [0, -1], "further_charges_may_be_stable": true, "transition_levels": [{"charges": "0/-1", "above_valence_band_eV": 0.51, "below_conduction_band_eV": 3.32}]}, "ground_state": {"method": "r²SCAN", "program": "our DFT code", "energy_above_hull_meV_per_atom": 108, "magnetic_order": "none"}, "notes_on_the_results": {"notes": ["VASP then ran DD-RSH-CAM on two of the defect's structures and on the perfect cell, with the atoms held. Those are the states that were stable in r²SCAN or might become so, and the hybrid hasn't tested any other charge. The valence-band top is the perfect cell's highest level, moved by r²SCAN's step from its k-point to the true top, and the gap of 3.8 eV is DD-RSH-CAM's by our DFT code. DD-RSH-CAM's share of exact exchange falls from 100% at short range to 16% at long range, which is the inverse of the crystal's electronic permittivity, and is half way between at 0.3 Å.", "As the Fermi level rises through the gap, the defect's charge goes from 0 to −1. (0/−1) lies 0.51 eV above the valence-band top and 3.32 eV below the conduction-band bottom. No positive state was found to be stable in the gap (but no starting structure put a second hole into the first one's distortion).", "Counting from the valence-band top, the study from r²SCAN's energies, in HSE06's gap of 3.4 eV, has (0/−1) at 0.39 eV. That puts (0/−1) 3.05 eV below HSE06's conduction-band bottom. That study's energy at a charge of 0 isn't plain r²SCAN's, whose self-interaction tends to spread a carrier. The trapped hole's energy is taken from its orbital, as calculated in the same structure without that carrier.", "At a charge of −1, it has 6 N at 1.98 Å, where Ge had 6 N at 1.99 Å. At a charge of 0, with one unpaired electron and 39% of the atoms' spin on one N, it has 6 N at 1.93 to 2.09 Å, where Ge had 6 N at 1.99 Å.", "With self-interaction taken out, the study in r²SCAN traps a hole 0.39 eV from the valence-band top, at a charge of 0. Methods can differ by half an eV or more on such a carrier, even on one structure.", "The remaining notes are on the crystal's structure and ground state.", "The crystal lies 108 meV per atom above another structure of this formula, one from the Materials Project in space group P31c."]}, "run_times": {"this_property": ["Our DFT code, r²SCAN DFPT permittivity and Born charges with their ground state (14 atoms, 5×5×5 k-mesh, further k-points of its own for the field's response): 10 s on 16 vCPUs (AMD EPYC).", "Our DFT code, RPA@r²SCAN dielectric matrix at one q-point with its ground state (14 atoms, 4 k-points, 1,244 empty bands, 150 eV screening cutoff): 7 s on 16 vCPUs (AMD EPYC).", "Our DFT code, DD-RSH-CAM single point (14 atoms, 4×4×4 k-mesh): 9 s on 16 vCPUs (AMD EPYC).", "Our DFT code, DD-RSH-CAM's screened stand-in single point with band energies (14 atoms, 4×4×4 k-mesh, bands at 1 k-point): 22 s on 16 vCPUs (AMD EPYC).", "Our DFT code, r²SCAN single point (14 atoms, 4×4×4 k-mesh): 5 s on 4 vCPUs (AMD EPYC).", "Our DFT code, HSE06 single point with band energies (14 atoms, 4×4×4 k-mesh, bands at 1 k-point): 16 s on 16 vCPUs (AMD EPYC).", "Our DFT code, r²SCAN single point with band energies (14 atoms, 5×5×5 k-mesh, bands at 4 k-points): 6 s on 4 vCPUs (AMD EPYC).", "Our DFT code, r²SCAN DFPT Γ-point phonons, permittivity and Born charges with their ground state (14 atoms, 5×5×5 k-mesh, further k-points of its own for the field's response): 42 s on 4 vCPUs (AMD EPYC 9R45).", "pydefect, finite-size charge corrections, 10 runs: 1 to 3 s each on 4 vCPUs (AMD EPYC), summing to 26 s.", "Its runs, timed or not, include those on the perfect crystal, and the semilocal search for the defect's structures."]}}